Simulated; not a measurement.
{"formula": "C8H10O8", "space_group": "P2_1/c", "property": "Bader charges", "method": {"name": "r²SCAN+rVV10, with Bader's analysis of the density", "program": "our DFT code", "known_error": "In our tests on over 100 crystals, our DFT code's and VASP's mean charges of an element differed by 0.01 e in the median, and by about 0.3 e at most, in perchlorates, where our DFT code's match a calculation with all the electrons."}, "notes": ["Sites are numbered by element in the order of the structure's list, and are given only where an element's atoms differ by 0.05 e or more.", "A Bader charge is not an oxidation state: in a salt it's usually smaller, and in an alloy it also counts how the atoms share the space.", "Our own script averages the atoms' charges, and gives any maximum of the density on a bond between two like atoms of a non-metal or metalloid to those atoms.", "The remaining notes are on the crystal's structure and ground state.", "In a crystal of molecules, the gap in r²SCAN+rVV10 was typically 35 to 45% narrower than by G₀W₀ in our tests."], "values": {"mean_charges_e": {"C": 0.56, "H": 0.54, "O": -1.24}, "charges_of_unlike_sites_e": {"C1": 0.58, "C2": 0.0, "C3": 0.02, "C4": 1.65, "H1": 0.65, "H2": 0.1, "H3": 0.64, "H4": 0.64, "H5": 0.67}, "mean_basin_volumes_Å3": {"C": 8.4, "H": 2.5, "O": 16.3}}, "structure": {"cell": {"a": 5.125, "b": 17.166, "c": 5.217, "beta": 105.05}, "sites": [["C", "4e", -0.0019, 0.0773, 0.4128], ["C", "4e", 0.148, 0.5558, 0.9033], ["C", "4e", 0.1439, 0.0213, 0.3179], ["C", "4e", 0.3057, 0.6148, 0.8042], ["H", "4e", 0.1079, 0.683, 0.08], ["H", "4e", 0.2575, 0.0371, 0.1773], ["H", "4e", 0.2082, 0.1892, 0.1313], ["H", "4e", 0.4351, 0.2435, 0.0771], ["H", "4e", 0.5399, 0.636, 0.5778], ["O", "4e", 0.0021, 0.1514, 0.3275], ["O", "4e", 0.3087, 0.6841, 0.8765], ["O", "4e", 0.3133, 0.2005, 0.0041], ["O", "4e", 0.4398, 0.5899, 0.6406]], "relaxed_in": "r²SCAN+rVV10", "starting_structure": "a measured one from the Crystallography Open Database"}, "ground_state": {"method": "r²SCAN+rVV10", "program": "our DFT code", "energy_above_hull_meV_per_atom": 106, "magnetic_order": "none"}, "notes_on_the_results": {"notes": ["The remaining notes are on the crystal's structure and ground state.", "Its volume ends 9% smaller than in the measured structure from which it began. The calculation leaves out thermal and zero-point expansion."]}, "run_times": {"this_property": ["Our DFT code, r²SCAN+rVV10 single point with Bader charges (52 atoms, 96 k-points): 42 s on 16 vCPUs (Intel Xeon)."]}}